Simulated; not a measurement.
{"formula": "La2OsAgC", "space_group": "P4/mmm", "property": "Mössbauer parameters", "of": {"nucleus": "189Os"}, "method": {"name": "r²SCAN", "program": "dft", "known_error": "These runs use's own PAW data, which differ from the ground state's."}, "notes": ["The parameters are for atoms at rest. Velocities are for the γ ray of 36.2 keV. The coupling is eQVzz, for the ground level's tabulated quadrupole moment Q of +860 mb (Stone, IAEA, INDC(NDS)-0833, 2021).", "The isomer shift is against a source of ¹⁸⁹Ir, from the density at the nucleus by a straight line that is fitted to the measured shifts of 5 sites. So few sites, none of them in an alloy, make the known error itself unsure, and three of them are complex ions, which we calculated in salts of our own choice. We haven't compared this nucleus's calculated couplings with measured ones.", "Spin–orbit coupling is left out, which can move the gradients at and beside Os. In our tests it moved some heavy elements' by next to nothing, and Bi's in Bi₂Se₃ by over half."], "values": {"sites": {"Os": {"isomer_shift_mm_per_s": -1.29, "quadrupole_coupling_mm_per_s": -65.09, "Vzz_1e21_V_per_m2": -91.4, "asymmetry": 0, "Vzz_axis": "along c (towards a neighbouring C)"}}}, "structure": {"cell": {"a": 5.368, "c": 3.9}, "sites": [["La", "2e", 0, 0.5, 0.5], ["Os", "1a", 0, 0, 0], ["Ag", "1c", 0.5, 0.5, 0], ["C", "1b", 0, 0, 0.5]], "relaxed_in": "r²SCAN", "starting_structure": "a calculated one from the Open Quantum Materials Database"}, "ground_state": {"method": "r²SCAN", "program": "dft", "energy_above_hull_meV_per_atom": 1, "magnetic_order": "none"}, "notes_on_the_results": {"notes": ["By Löwdin's projections in the DFT code, Os's d orbitals hold 6.86 electrons, and dxy + dx²−y² − (dxz + dyz)/2 − dz² is +0.52, with z along the axis of Vzz. These counts move charge from anions to cations, so they compare only between sites with like neighbours, and to about 0.03 electron. A positive imbalance makes Vzz more positive, but uneven p orbitals, which aren't counted, often outweigh it."]}, "run_times": {"this_property": ["r²SCAN single point with electric field gradients (5 atoms, 3,388 k-points): 57 s on 4 vCPUs (Intel Xeon).", "r²SCAN single point with electric field gradients on a coarser k-mesh as a check (5 atoms, 1,600 k-points): 20 s on 4 vCPUs (Intel Xeon).", "r²SCAN single point (5 atoms, 784 k-points): 8 s on 4 vCPUs (AMD EPYC).", "Together these used 5.7 vCPU-minutes."]}}